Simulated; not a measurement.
{"material": "amorphous SiO₂/largely crystalline HfO₂ with an oxide layer of 50% Ga and 50% Sr", "family": "dipole layers between amorphous silica and largely crystalline hafnia", "design": {"dopant": "Sr", "codopant": "Ga", "share": 50}, "added_cations_1e14_per_cm2": {"Ga": 3.63, "Sr": 3.63}, "method": "Learned potentials made this structure. NEP89 quenched the two films, and PET-MAD relaxed them, and then, with every mass set to 25 u, melted the middle of the stack at 5000 K, held it at 3200 K for 4.5 ps, cooled it to 1400 K in 9 ps and then to 100 K, and relaxed it. r²SCAN at 500 eV (PAW, Γ point, dipole correction) then relaxed it for up to 12 steps, towards 0.12 eV/Å. Atoms tagged 0 stayed where the potentials put them, and those tagged 2 moved as one body. The undoped stacks' and crystalline oxides' values were calculated beforehand in the DFT code, with the same PAW files. A threshold shift is the vacuum step of a blank, which is the same stack with a layer of HfO₂, less this stack's.", "check_against_measurements": "This method missed its check: for six elements, differences between mean shifts were 0.32 V off, where 0.25 was allowed and predicting no change gives 0.44. That supports a large change's direction, and not its size. The other quantities are unchecked. No measured shift was compared for Ga. Measured with Sr alone, in other stacks: the most negative of five caps of unknown dose (Kirsch et al., Applied Physics Letters, 2008), whose shifts were 0.25 to 0.6 V in size (Sivasubramani et al., VLSI Symposium 2007).", "limits": "There is no silicon channel, gate metal or fixed charge, and the layer was put at the interface by hand. The potentials have no explicit long-range electrostatics. PET-MAD's energies favour large dipoles more than r²SCAN's do, so it probably exaggerates differences between layers. The slab's free faces can set its gap. The melt's height is fixed by an assumed volume for each oxide, which the added thickness mostly repeats.", "note": "This is one small glass. Its step scatters from glass to glass by 0.6 to 1.2 V, depending on the layer, so only the mean of many is a prediction. A state's shares are as the DFT code divides it among the atoms, and another division would give other shares.", "zero_of_the_shifts": "The blank only adds HfO₂ to HfO₂, which should shift nothing, yet its vacuum step lies 0.26 ± 0.05 V from that of the stack with no layer, for an unknown cause. So the zero of these shifts is unsure by about that much, and those from the blank were mostly more negative than the measured ones.", "threshold_shift_of_all_cells_V": {"mean": -0.615, "standard_error": 0.08, "cells": 128, "mean_from_the_stack_with_no_layer": -0.35}, "r2SCAN": {"vacuum_step_hafnia_less_silica_eV": 0.485, "slab_gap_eV": 3.483, "highest_filled_state_shares": {"Si": 0.0, "O": 0.95, "Hf": 0.05, "Ga": 0.0, "Sr": 0.0}, "lowest_empty_state_shares": {"Si": 0.26, "O": 0.67, "Hf": 0.0, "Ga": 0.05, "Sr": 0.02}, "threshold_shift_V": -1.733, "largest_force_left_eV_per_angstrom": 0.289, "dopants": {"Ga": {"effective_coordination_number": 3.97, "oxygen_bond_angstrom": 1.854, "share_of_its_oxygens_on_Si": 0.47, "share_of_its_oxygens_on_Hf": 0.53}, "Sr": {"effective_coordination_number": 5.44, "oxygen_bond_angstrom": 2.529, "share_of_its_oxygens_on_Si": 0.63, "share_of_its_oxygens_on_Hf": 0.53}}, "Si_O_Si_bridges": 39, "oxygens_on_one_Si": 17, "O_O_bonds": 0}, "structure_from_the_learned_potentials": {"cell_angstrom": [10.5, 10.5, 29.0], "elements": "Si O O O O O O Si O Si O O Si O Si Si O O O O O O O Si O Si Si Si O Si O O Si O Si O O O Si Si O O O O O O Si Si O O O O O O Si Si O O O O O Si Si O O O O Si O Si O Si Hf O O Hf O O Hf Hf Hf O O Hf O O Hf O O O O O O Hf Hf O O Hf O O O O O O O O Hf O O Hf O O Hf Hf O O Hf O O O O O O Hf O Hf O O O Hf O O O Hf Hf Hf Hf O O O O O Hf Hf O Ga Ga O O O Ga O Sr Ga O O O O Sr Sr O Sr", "tags": "111010101010111010011001010101100011111010010110000111001101001101000001211112221112221121212212111211121112221221221211222121111212212121212222111111111111111111", "positions_angstrom": [[7.492, 3.781, 11.949], [3.291, 10.167, 11.039], [2.877, 4.62, 15.018], [4.388, 4.452, 6.207], [1.531, 8.271, 11.874], [7.135, 4.186, 6.14], [10.338, 0.44, 14.701], [8.097, 5.47, 6.516], [4.892, 1.625, 11.926], [2.338, 1.19, 5.951], [6.471, 1.266, 9.926], [5.652, 2.505, 7.584], [5.361, 6.514, 9.363], [6.876, 6.416, 10.004], [10.317, 1.974, 14.176], [0.326, 8.301, 8.576], [7.358, 8.748, 14.055], [5.387, 7.601, 8.185], [7.51, 8.94, 7.118], [7.454, 2.158, 12.194], [1.886, 1.677, 17.862], [2.685, 3.723, 7.919], [7.8, 0.941, 7.709], [0.879, 1.736, 11.29], [9.202, 10.196, 5.563], [6.389, 1.146, 11.531], [0.176, 9.542, 5.894], [1.364, 4.113, 15.22], [9.549, 5.746, 5.815], [3.558, 1.287, 11.114], [1.009, 2.434, 9.774], [5.148, 8.707, 5.923], [6.307, 1.23, 8.356], [0.181, 9.492, 7.508], [1.839, 9.461, 10.801], [8.796, 4.463, 12.692], [9.798, 7.979, 9.797], [4.083, 6.243, 10.159], [7.458, 5.081, 9.293], [5.132, 10.328, 6.179], [9.227, 2.86, 14.973], [1.743, 5.409, 5.979], [5.978, 4.854, 8.421], [2.356, 1.984, 11.935], [0.517, 6.892, 7.786], [3.545, 1.881, 9.592], [6.187, 5.176, 16.794], [0.481, 6.482, 6.212], [0.49, 7.967, 5.426], [2.345, 2.781, 5.494], [3.814, 0.568, 5.634], [6.534, 10.126, 12.007], [1.718, 8.771, 9.34], [1.267, 2.564, 14.736], [2.765, 4.144, 6.349], [6.256, 7.944, 6.854], [7.83, 3.933, 10.316], [5.152, 9.805, 14.389], [8.501, 5.274, 8.091], [5.364, 7.725, 12.703], [6.557, 0.323, 5.516], [7.849, 10.387, 6.447], [6.031, 9.087, 13.155], [9.539, 6.928, 12.889], [1.267, 0.123, 5.322], [0.709, 0.136, 10.996], [5.297, 0.058, 7.805], [2.272, 2.344, 8.665], [1.971, 1.234, 7.535], [5.749, 4.013, 7.03], [7.004, 6.656, 6.236], [10.13, 5.361, 12.865], [10.053, 2.244, 23.243], [8.06, 7.633, 16.139], [4.867, 7.286, 19.499], [0.707, 5.318, 18.601], [7.033, 0.502, 19.862], [3.655, 3.993, 23.67], [2.213, 7.491, 22.148], [4.804, 5.741, 23.236], [9.049, 3.572, 16.938], [5.349, 4.159, 17.71], [9.931, 9.559, 17.357], [10.052, 5.743, 23.252], [6.053, 5.742, 21.651], [6.095, 0.491, 23.617], [0.658, 2.22, 19.478], [9.916, 3.706, 18.917], [8.904, 7.494, 23.678], [2.001, 0.518, 20.086], [8.907, 0.5, 23.678], [9.893, 0.428, 19.612], [8.905, 3.992, 23.673], [4.802, 9.238, 23.242], [8.477, 7.275, 18.117], [0.803, 9.236, 21.666], [4.642, 8.59, 16.733], [5.659, 5.379, 19.667], [4.78, 1.547, 18.166], [0.846, 3.995, 23.616], [2.534, 6.311, 17.549], [0.406, 5.059, 14.242], [7.472, 7.529, 20.024], [3.331, 9.24, 21.854], [1.926, 9.493, 17.954], [10.294, 7.341, 19.083], [0.917, 0.376, 16.598], [8.582, 2.244, 21.854], [0.847, 0.493, 23.616], [7.468, 7.493, 22.144], [4.269, 9.717, 19.213], [3.655, 7.491, 23.668], [10.054, 9.242, 23.253], [3.329, 8.003, 18.451], [8.582, 9.245, 21.867], [3.327, 5.742, 21.853], [8.405, 0.498, 18.064], [0.81, 2.242, 21.66], [1.722, 3.984, 19.802], [7.207, 4.093, 20.026], [0.801, 5.746, 21.664], [3.334, 2.24, 21.859], [6.096, 3.998, 23.616], [6.008, 2.475, 19.478], [3.656, 0.489, 23.672], [6.074, 9.053, 19.658], [2.908, 7.473, 14.706], [4.612, 3.816, 20.082], [0.796, 4.239, 16.732], [7.47, 0.494, 22.15], [2.113, 7.781, 19.998], [8.58, 5.744, 21.863], [6.095, 7.488, 23.612], [6.586, 9.033, 16.02], [7.466, 3.994, 22.144], [0.587, 9.206, 19.504], [4.802, 2.241, 23.249], [6.756, 6.15, 17.963], [6.056, 2.248, 21.666], [7.3, 0.324, 16.222], [0.846, 7.494, 23.626], [6.056, 9.237, 21.659], [2.217, 3.991, 22.144], [2.219, 0.49, 22.145], [0.636, 5.521, 11.595], [3.4, 6.143, 15.882], [3.593, 9.086, 15.204], [7.32, 4.398, 15.946], [9.925, 1.698, 17.301], [2.463, 10.42, 15.471], [3.264, 0.688, 18.693], [7.285, 9.114, 18.043], [9.759, 8.62, 14.662], [0.057, 7.292, 11.291], [10.354, 2.139, 12.498], [9.384, 5.594, 17.482], [7.534, 2.387, 17.915], [6.201, 4.532, 12.435], [3.378, 6.347, 12.428], [7.067, 6.19, 13.88], [5.264, 5.994, 15.727], [5.702, 2.164, 16.032]]}, "structure_after_r2SCAN": {"cell_angstrom": [10.5, 10.5, 29.0], "elements": "Si O O O O O O Si O Si O O Si O Si Si O O O O O O O Si O Si Si Si O Si O O Si O Si O O O Si Si O O O O O O Si Si O O O O O O Si Si O O O O O Si Si O O O O Si O Si O Si Hf O O Hf O O Hf Hf Hf O O Hf O O Hf O O O O O O Hf Hf O O Hf O O O O O O O O Hf O O Hf O O Hf Hf O O Hf O O O O O O Hf O Hf O O O Hf O O O Hf Hf Hf Hf O O O O O Hf Hf O Ga Ga O O O Ga O Sr Ga O O O O Sr Sr O Sr", "tags": "111010101010111010011001010101100011111010010110000111001101001101000001211112221112221121212212111211121112221221221211222121111212212121212222111111111111111111", "positions_angstrom": [[7.543, 3.737, 11.933], [3.263, 10.133, 11.055], [3.197, 4.444, 14.832], [4.388, 4.452, 6.207], [1.343, 8.376, 11.913], [7.135, 4.186, 6.14], [10.285, 0.492, 14.526], [8.097, 5.47, 6.516], [4.901, 1.589, 11.9], [2.338, 1.19, 5.951], [6.483, 1.447, 9.891], [5.652, 2.505, 7.584], [5.372, 6.502, 9.357], [6.892, 6.406, 9.993], [10.372, 2.011, 14.046], [0.326, 8.301, 8.576], [7.53, 8.852, 13.707], [5.387, 7.601, 8.185], [7.51, 8.94, 7.118], [7.455, 2.12, 12.205], [2.226, 1.767, 17.428], [2.685, 3.723, 7.919], [7.8, 0.941, 7.709], [0.892, 1.777, 11.203], [9.202, 10.196, 5.563], [6.398, 1.15, 11.464], [0.176, 9.542, 5.894], [1.647, 4.005, 14.983], [9.549, 5.746, 5.815], [3.556, 1.242, 11.103], [1.009, 2.511, 9.72], [5.148, 8.707, 5.923], [6.307, 1.23, 8.356], [0.181, 9.492, 7.508], [1.791, 9.47, 10.803], [8.874, 4.419, 12.577], [9.754, 8.014, 9.75], [4.094, 6.138, 10.113], [7.459, 5.065, 9.29], [5.132, 10.328, 6.179], [9.381, 3.016, 14.798], [1.743, 5.409, 5.979], [5.978, 4.854, 8.421], [2.361, 1.988, 11.881], [0.517, 6.892, 7.786], [3.536, 1.834, 9.576], [6.484, 5.418, 16.527], [0.481, 6.482, 6.212], [0.49, 7.967, 5.426], [2.345, 2.781, 5.494], [3.814, 0.568, 5.634], [6.557, 10.082, 11.654], [1.72, 8.715, 9.359], [1.402, 2.414, 14.642], [2.765, 4.144, 6.349], [6.256, 7.944, 6.854], [7.813, 3.898, 10.291], [5.228, 9.755, 13.998], [8.501, 5.274, 8.091], [5.611, 7.618, 12.394], [6.557, 0.323, 5.516], [7.849, 10.387, 6.447], [6.166, 9.029, 12.835], [9.73, 6.78, 12.847], [1.267, 0.123, 5.322], [0.706, 0.199, 10.85], [5.297, 0.058, 7.805], [2.272, 2.344, 8.665], [1.971, 1.234, 7.535], [5.749, 4.013, 7.03], [7.004, 6.656, 6.236], [10.286, 5.219, 12.62], [10.439, 2.474, 22.909], [8.345, 7.848, 15.785], [5.159, 7.517, 19.175], [1.002, 5.534, 18.379], [7.367, 0.705, 19.521], [4.042, 4.223, 23.336], [2.599, 7.722, 21.814], [5.19, 5.972, 22.902], [9.341, 3.793, 16.739], [5.67, 4.402, 17.454], [10.114, 9.654, 17.144], [10.438, 5.974, 22.918], [6.439, 5.972, 21.317], [6.481, 0.721, 23.283], [0.999, 2.384, 19.115], [10.229, 3.906, 18.663], [9.29, 7.725, 23.344], [2.39, 0.779, 19.741], [9.293, 0.73, 23.344], [10.235, 0.627, 19.312], [9.291, 4.222, 23.339], [5.188, 9.469, 22.908], [8.812, 7.55, 17.778], [1.189, 9.467, 21.332], [4.82, 8.686, 16.332], [5.99, 5.625, 19.367], [5.122, 1.822, 17.845], [1.232, 4.225, 23.282], [2.783, 6.438, 17.282], [0.823, 4.808, 13.778], [7.814, 7.781, 19.683], [3.717, 9.47, 21.52], [2.146, 9.614, 17.635], [10.593, 7.519, 18.84], [1.13, 0.445, 16.294], [8.969, 2.475, 21.52], [1.233, 0.724, 23.282], [7.855, 7.724, 21.81], [4.589, 9.928, 18.748], [4.041, 7.722, 23.334], [10.44, 9.473, 22.919], [3.615, 8.2, 18.098], [8.968, 9.476, 21.533], [3.713, 5.972, 21.519], [8.661, 0.673, 17.763], [1.196, 2.473, 21.326], [2.071, 4.156, 19.437], [7.555, 4.334, 19.666], [1.187, 5.977, 21.33], [3.72, 2.471, 21.525], [6.482, 4.229, 23.282], [6.351, 2.724, 19.19], [4.042, 0.72, 23.338], [6.362, 9.252, 19.335], [3.138, 7.262, 14.372], [4.965, 4.057, 19.808], [1.031, 4.372, 16.423], [7.856, 0.725, 21.816], [2.448, 7.989, 19.681], [8.967, 5.975, 21.529], [6.481, 7.718, 23.278], [6.82, 9.216, 15.663], [7.852, 4.225, 21.81], [0.884, 9.37, 19.227], [5.188, 2.472, 22.915], [7.041, 6.451, 17.631], [6.442, 2.478, 21.332], [7.485, 0.516, 15.892], [1.232, 7.724, 23.292], [6.442, 9.468, 21.325], [2.604, 4.222, 21.81], [2.605, 0.721, 21.811], [0.534, 5.445, 11.2], [3.62, 6.056, 15.667], [3.713, 8.947, 14.803], [7.643, 4.657, 15.707], [10.223, 1.86, 17.053], [2.206, 9.939, 14.922], [3.628, 0.952, 18.354], [7.491, 9.312, 17.679], [10.272, 8.638, 14.365], [0.076, 7.249, 11.18], [10.376, 2.214, 12.378], [9.705, 5.829, 17.202], [7.835, 2.586, 17.604], [6.267, 4.5, 12.461], [3.907, 5.899, 12.452], [7.403, 6.321, 13.709], [5.486, 6.07, 15.414], [6.105, 2.48, 15.725]]}, "run_times": ["melt and quench of 2 cells with the learned potential PET-MAD, 64 runs (162 atoms): 2,303 to 5,479 s each on 4 vCPUs (AMD EPYC, Intel Xeon).", "r²SCAN relaxation, 128 runs (162 atoms): 106 to 926 s each on 16 vCPUs (AMD EPYC, Intel Xeon).", "HSE06 single point, 4 runs (162 atoms): 407 to 569 s each on 16 vCPUs (AMD EPYC)."]}